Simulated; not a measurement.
{"formula": "Ba3Sr2Ca4", "space_group": "C2/m", "property": "Bader charges", "method": {"name": "r²SCAN, with Bader's analysis of the density", "program": "our DFT code", "known_error": "In our tests on over 100 crystals, our DFT code's and VASP's mean charges of an element differed by 0.01 e in the median, and by about 0.3 e at most, in perchlorates, where our DFT code's match a calculation with all the electrons."}, "notes": ["Sites are numbered by element in the order of the structure's list, and are given only where an element's atoms differ by 0.05 e or more.", "A Bader charge is not an oxidation state: in a salt it's usually smaller, and in an alloy it also counts how the atoms share the space.", "Our own script averages the atoms' charges, and gives any maximum of the density on a bond between two like atoms of a non-metal or metalloid to those atoms.", "Electrons between the atoms, as in an electride, count as an atom's unless the density has a maximum there."], "caution": "The crystal's structure or ground state is in some doubt; see the notes after the results.", "structure": {"cell": {"a": 22.042, "b": 4.245, "c": 10.649, "beta": 104.5}, "sites": [["Ba", "2a", 0, 0, 0], ["Ba", "4i", 0.0773, 0, 0.6666], ["Sr", "4i", 0.3275, 0, 0.9829], ["Ca", "4i", 0.2565, 0, 0.3453], ["Ca", "4i", 0.3992, 0, 0.6591]], "relaxed_in": "r²SCAN", "starting_structure": "a calculated one from the Alexandria database"}, "values": {"mean_charges_e": {"Ba": 0.45, "Sr": 0.12, "Ca": -0.4}, "charges_of_unlike_sites_e": {"Ba1": 0.34, "Ba2": 0.51, "Ca1": -0.07, "Ca2": -0.73}, "mean_basin_volumes_Å3": {"Ba": 49.9, "Sr": 51.6, "Ca": 57.4}}, "ground_state": {"method": "r²SCAN", "program": "our DFT code", "energy_above_hull_meV_per_atom": 16, "magnetic_order": "ferromagnetic"}, "notes_on_the_results": {"notes": ["The remaining notes are on the crystal's structure and ground state.", "The crystal's relaxation moved far from the starting structure.", "DFT often gives a metal weak moments that the real one lacks, so this one's may not be real."]}, "run_times": {"this_property": ["Our DFT code, r²SCAN single point with Bader charges, 2 runs (9 atoms, 192 k-points, spin-polarised): 2.6 to 9.1 min each on 16 vCPUs (AMD EPYC)."]}}